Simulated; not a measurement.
{"formula": "La2Cu4AuSn3", "space_group": "P-4m2", "property": "plasma frequency and Fermi velocity", "method": {"name": "r²SCAN", "program": "The DFT code and BoltzTraP2 26.3.1", "known_error": "In our tests on 28 metals, its plasma frequencies missed the measured ones by 13% in the median and were mostly too high, most of all in the magnets Fe and FeSn, at 1.7 and 2.6 times the measured."}, "notes": ["BoltzTraP2 interpolated the bands from 654 irreducible k-points. The sums over the Fermi surface are at 300 K, without spin–orbit coupling. The plasma frequency is Drude's, unscreened. All electrons are taken to have one mean free path λ, which isn't calculated. Correlations that make electrons heavier are left out."], "values": {"plasma_frequency_eV": 4.17, "rms_fermi_velocity_1e5_m_per_s": 5.52, "resistivity_times_mean_free_path_1e-16_ohm_m2": 19.1, "lowest_plasma_frequency_eV": 3.22, "highest_plasma_frequency_eV": 4.57, "resistivity_times_mean_free_path_along_best_axis_1e-16_ohm_m2": 16.3, "resistivity_times_mean_free_path_along_worst_axis_1e-16_ohm_m2": 29.2}, "structure": {"cell": {"a": 4.492, "c": 10.364}, "sites": [["La", "2g", 0, 0.5, 0.2442], ["Cu", "1a", 0, 0, 0], ["Cu", "1b", 0.5, 0.5, 0], ["Cu", "2g", 0, 0.5, 0.6261], ["Au", "1c", 0.5, 0.5, 0.5], ["Sn", "1d", 0, 0, 0.5], ["Sn", "2g", 0, 0.5, 0.8707]], "relaxed_in": "r²SCAN", "starting_structure": "a calculated one from the Alexandria database"}, "ground_state": {"method": "r²SCAN", "program": "dft", "energy_above_hull_meV_per_atom": 39, "magnetic_order": "none"}, "notes_on_the_results": {"notes": ["The plasma frequency is 4.57 eV in the ab plane and 3.22 along c, with a root mean square of 4.17. On their own k-mesh, these sums have 0.46 states per eV and atom at the Fermi level.", "The resistivity times λ is 16.3 × 10⁻¹⁶ Ω m² in the ab plane and 29.2 along c, with a harmonic mean of 19.1."]}, "run_times": {"this_property": ["r²SCAN single point with band energies (10 atoms, 216 k-points, bands at 50 k-points): 33 s on 4 vCPUs (AMD EPYC).", "r²SCAN single point with band energies, 6 runs (10 atoms, 216 k-points): from 18 s (bands at 105 k-points) to 40 s (bands at 654 k-points) on 16 vCPUs (AMD EPYC), summing to 3.2 min.", "BoltzTraP2, band interpolation and Boltzmann transport, 4 runs (10 atoms, 6 bands): from 5 s (50 irreducible k-points) to 8 s (654 irreducible k-points) on 4 vCPUs (Intel Xeon), summing to 25 s.", "Together these used 55 vCPU-minutes."]}}